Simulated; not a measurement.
{"formula": "RbAs", "space_group": "P2_12_12_1", "property": "lattice thermal conductivity", "of": {"temperature_K": 600}, "method": {"name": "the phonons' Boltzmann equation with three-phonon, four-phonon and isotope scattering, and wave-like tunnelling between branches, on forces from r²SCAN+rVV10", "program": "The DFT code, phono3py 4.13 and FourPhonon 1.3, with our own scripts for the force constants", "known_error": "In our tests near 300 K, some in PBEsol, crystals that were too anharmonic for this method or had imaginary modes came out at 0.3 to 4 times the measured value."}, "notes": ["An element's sites are numbered in the order in which the structure lists them.", "Wavevectors q are in the reciprocal axes of the conventional cell."], "caution": "Some of these results are doubtful; see the notes after them.", "structure": {"cell": {"a": 6.56, "b": 6.88, "c": 11.98}, "sites": [["Rb", "4a", 0.0959, 0.1122, 0.4153], ["Rb", "4a", 0.1723, 0.3378, 0.78], ["As", "4a", 0.0913, 0.5727, 0.5286], ["As", "4a", 0.1738, 0.1811, 0.1086]], "relaxed_in": "r²SCAN+rVV10", "starting_structure": "a measured one from the Crystallography Open Database"}, "values": {"conductivity_W_per_m_K": null}, "ground_state": {"method": "r²SCAN+rVV10", "program": "dft", "energy_above_hull_meV_per_atom": 0, "magnetic_order": "none"}, "notes_on_the_results": {"notes": ["The conductivity isn't settled, since in displacements as large as thermal motion's at 600 K the cubic forces are 38.7% of the harmonic ones, and we trust force constants of the lattice at rest only up to 30%. The fitted force constants give no imaginary phonon.", "Its phonons' widths are on average 8.2% of their frequencies, where we trust this perturbation theory only up to 8%. The solution itself came to 0.35 W/(m K), as a mean over directions. That and the figures below may be far off, and count as no values. In our tests, crystals that were too anharmonic mostly came out at 0.4 to 0.9 times their measured conductivities, but CuI at 4 times. The force constants were fitted to the forces in 86 randomly displaced supercells, with Born charges found by perturbation theory with r²SCAN.", "By direction, the solution came to 0.49 W/(m K) along a, 0.27 along b and 0.30 along c.", "The heat capacity is 1.22 MJ/(m³ K). In displacements as large as classical thermal motion's, the cubic forces are 39% of the harmonic ones. The strongest bonds set that figure, which says little of a loosely held atom. Over all the modes, most of which carry little heat, the phonons' widths are on average 8.2% of their frequencies. Four-phonon collisions make 18% of the scattering of those that carry the heat.", "Half of the heat is carried by phonons below 26 cm⁻¹, and nine tenths below 81, in a spectrum that reaches 211 and whose widest gap runs from 151 to 188. Half is carried by free paths of over 3.0 nm, in modes that hold 1.5% of the heat capacity. Half is carried by phonons that are faster than 1.1 km/s, and half by those that live longer than 2.6 ps. These medians follow whichever modes still carry the heat, so more scattering can raise them.", "By frequency, in steps of 20 cm⁻¹ from zero, the shares of the heat are 40, 30, 12, 7, 5 and 2%, with 4% above 120. By branch, counted from the lowest at each wavevector, the first 6 carry 17, 22, 22, 6, 5 and 4%, and the other 42 together 24%.", "These are the 8 modes with the largest shares of the heat on this mesh of 495 wavevectors, each with its number of equivalent wavevectors, its frequency, speed and lifetime, and their joint share: branch 3 at q = (0, 1/9, 0), ×2, 15 cm⁻¹, 2.6 km/s, 16 ps, 3.1%; branch 3 at q = (1/11, 0, 0), ×2, 14 cm⁻¹, 3.0 km/s, 13 ps, 3.0%; branch 2 at q = (0, 0, 1/5), ×2, 10 cm⁻¹, 1.8 km/s, 23 ps, 2.3%; branch 2 at q = (1/11, 0, 0), ×2, 9 cm⁻¹, 1.8 km/s, 30 ps, 2.3%; branch 2 at q = (1/11, 1/9, 1/5), ×8, 15 cm⁻¹, 1.6 km/s, 8.7 ps, 1.9%; branch 3 at q = (0, 0, 1/5), ×2, 15 cm⁻¹, 2.5 km/s, 9.5 ps, 1.8%; branch 2 at q = (1/11, 1/9, 0), ×4, 12 cm⁻¹, 1.6 km/s, 14 ps, 1.8%; branch 3 at q = (1/11, 0, 1/5), ×4, 21 cm⁻¹, 2.5 km/s, 5.6 ps, 1.7%. The modes nearest Γ also stand for the longer waves that the mesh misses, so their shares, and those of the lowest frequencies, depend on the mesh. The four-phonon rates are sampled at random, so the lifetime and share of a mode that is scattered mostly that way can be far off.", "It would be 15% higher without four-phonon scattering, the same with one isotope of each element, and 1% lower by relaxation times, which treat every collision as resisting the flow. Tunnelling between modes gives 42% of it, or 0.15 W/(m K), which is left out of the shares of the heat above. Our own correction for the longest sound waves, which phono3py's mesh samples poorly, gives 7% of the conductivity. In grains of 100 nm, whose walls scatter every phonon, it is 0.33 W/(m K), or 94% as much. That includes 0.15 W/(m K) of tunnelling, which was calculated again with the walls' scattering added to the modes' widths. Of the heat in those grains, tunnelling aside, half is carried below 28 cm⁻¹ and nine tenths below 84, and the lowest three branches carry 57%. With tunnelling, the conductivity within such a grain is 0.46 W/(m K) along a, 0.25 along b and 0.28 along c. Tunnelling isn't calculated again for the mean values without four-phonon scattering and with one isotope of each element, but is held at 0.15 W/(m K).", "By the fitted force constants, the lowest optical mode at Γ is 26 cm⁻¹, moving the atoms mostly along b, with 50% of its kinetic energy on As (26% on As2 and 24% on As1) and 50% on Rb (33% on Rb1 and 17% on Rb2); and the lowest mode of the waves that double the cell, at q = (0, 0, 1/2), is 17 cm⁻¹, moving the atoms mostly along b, with 54% of its kinetic energy on Rb (28% on Rb1 and 27% on Rb2) and 46% on As (23% on As2 and 23% on As1). Under 40 cm⁻¹ the fit can be off by tens of cm⁻¹, and can hide a weak instability. A mode can be low because its atoms are heavy, so these shares needn't show which atom is held most loosely.", "At 600 K its phonons are strongly damped. Heat then also shifts their frequencies, which is left out, and can change the value by a third or more.", "A separate calculation of its harmonic spectrum, by frozen waves, found no imaginary mode at its own wavevectors.", "The remaining notes are on the crystal's structure and ground state.", "At its size, the gap in r²SCAN+rVV10 is typically 20 to 40% too narrow, by our tests, and can be under half the real one."]}, "run_times": {"this_property": ["Drawing of randomly displaced supercells: 1 s on 4 vCPUs (Intel Xeon).", "r²SCAN+rVV10 single point, 2 runs (80 atoms, 6 k-points): 3 to 4 s each on one H100 GPU.", "r²SCAN+rVV10 single point, 59 runs: from 23 s (48 atoms, 6 k-points) to 9.1 min (80 atoms, 6 k-points) on 4 vCPUs, summing to 99 min.", "r²SCAN+rVV10 single point, 29 runs: from 10 s (48 atoms, 6 k-points) to 55 s (80 atoms, 2×2×2 k-mesh) on 16 vCPUs, summing to 11 min.", "r²SCAN DFPT permittivity and Born charges with their ground state (16 atoms, 48 k-points, further k-points of its own for the field's response): 3.3 min on 4 vCPUs (Intel Xeon 6975P-C).", "phono3py and FourPhonon, phonon Boltzmann transport with three-phonon scattering and randomly sampled four-phonon processes, after a fit of force constants to given forces (16 atoms, 495 three-phonon q-points): 3.2 min on 16 vCPUs (Intel Xeon).", "Together these used 11 vCPU-hours and 7 s of an H100."]}}